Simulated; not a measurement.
{"material": "amorphous SiO₂/largely crystalline HfO₂ with an oxide layer of 75% Th and 25% Ge", "family": "dipole layers between amorphous silica and largely crystalline hafnia", "design": {"dopant": "Ge", "codopant": "Th", "share": 75}, "added_cations_1e14_per_cm2": {"Ge": 1.81, "Th": 5.44}, "method": "Learned potentials made this structure. NEP89 quenched the two films, and PET-MAD relaxed them, and then, with every mass set to 25 u, melted the middle of the stack at 5000 K, held it at 3200 K for 4.5 ps, cooled it to 1400 K in 9 ps and then to 100 K, and relaxed it. r²SCAN at 500 eV (PAW, Γ point, dipole correction) then relaxed it for up to 12 steps, towards 0.12 eV/Å. Atoms tagged 0 stayed where the potentials put them, and those tagged 2 moved as one body. The undoped stacks' and crystalline oxides' values were calculated beforehand in the DFT code, with the same PAW files. A threshold shift is the vacuum step of a blank, which is the same stack with a layer of HfO₂, less this stack's.", "check_against_measurements": "This method missed its check: for six elements, differences between mean shifts were 0.32 V off, where 0.25 was allowed and predicting no change gives 0.44. That supports a large change's direction, and not its size. The other quantities are unchecked. No measured shift was compared for Ge. No measured shift was compared for Th.", "limits": "There is no silicon channel, gate metal or fixed charge, and the layer was put at the interface by hand. The potentials have no explicit long-range electrostatics. PET-MAD's energies favour large dipoles more than r²SCAN's do, so it probably exaggerates differences between layers. The slab's free faces can set its gap. The melt's height is fixed by an assumed volume for each oxide, which the added thickness mostly repeats.", "note": "This is one small glass. Its step scatters from glass to glass by 0.6 to 1.2 V, depending on the layer, so only the mean of many is a prediction. A state's shares are as the DFT code divides it among the atoms, and another division would give other shares.", "zero_of_the_shifts": "The blank only adds HfO₂ to HfO₂, which should shift nothing, yet its vacuum step lies 0.26 ± 0.05 V from that of the stack with no layer, for an unknown cause. So the zero of these shifts is unsure by about that much, and those from the blank were mostly more negative than the measured ones.", "threshold_shift_of_all_cells_V": {"mean": -0.305, "standard_error": 0.062, "cells": 126, "mean_from_the_stack_with_no_layer": -0.036}, "r2SCAN": {"vacuum_step_hafnia_less_silica_eV": -1.458, "slab_gap_eV": 4.273, "highest_filled_state_shares": {"O": 0.95, "Si": 0.03, "Hf": 0.0, "Th": 0.02, "Ge": 0.0}, "lowest_empty_state_shares": {"O": 0.41, "Si": 0.0, "Hf": 0.54, "Th": 0.04, "Ge": 0.0}, "threshold_shift_V": 0.684, "largest_force_left_eV_per_angstrom": 0.038, "dopants": {"Ge": {"effective_coordination_number": 3.98, "oxygen_bond_angstrom": 1.747, "share_of_its_oxygens_on_Si": 0.62, "share_of_its_oxygens_on_Hf": 0.25}, "Th": {"effective_coordination_number": 5.64, "oxygen_bond_angstrom": 2.32, "share_of_its_oxygens_on_Si": 0.33, "share_of_its_oxygens_on_Hf": 0.67}}, "Si_O_Si_bridges": 40, "oxygens_on_one_Si": 16, "O_O_bonds": 0}, "structure_from_the_learned_potentials": {"cell_angstrom": [10.5, 10.5, 30.0], "elements": "O O O O O O Si O O O O Si O Si O O O O O O Si Si O O O Si O O Si Si O O Si O O O Si Si O O O Si O Si O Si O O O O O Si Si Si O O Si Si O Si O Si O Si O O O Si O O O Si O O O Hf O O O Hf Hf Hf O O O Hf Hf O O O O O O O O O O O Hf O O Hf O Hf O Hf O O Hf Hf O O Hf O O Hf Hf Hf O O O O O Hf Hf Hf O O O O O O Hf O O O Hf Hf O O Hf Hf O O O O Th O O O O O O O O Th O Ge O Th O Th O Th Th O Ge O", "tags": "100011010110110101000100011010111101001101001011100110001101101100100010121122221211212212122221111112212112212121122112222121111212211211122212111111111111111111111111", "positions_angstrom": [[0.836, 6.472, 13.488], [0.661, 9.747, 8.335], [6.392, 0.08, 6.07], [7.056, 6.276, 7.96], [10.425, 2.686, 11.13], [6.598, 4.403, 9.908], [3.548, 4.322, 8.582], [4.037, 1.609, 14.019], [1.014, 5.761, 5.712], [3.879, 8.94, 7.912], [8.03, 6.485, 14.441], [2.032, 4.522, 6.011], [5.096, 6.509, 14.652], [5.064, 9.118, 9.116], [0.21, 8.219, 6.217], [8.525, 1.937, 9.542], [8.786, 9.761, 7.06], [3.476, 5.497, 9.664], [6.623, 9.384, 8.485], [3.448, 2.837, 9.229], [7.683, 5.137, 8.891], [3.408, 7.007, 10.224], [4.848, 4.446, 7.613], [6.923, 8.059, 6.135], [3.56, 4.6, 5.359], [9.91, 6.841, 9.65], [5.395, 10.063, 10.388], [0.083, 6.417, 8.124], [2.333, 9.328, 8.633], [8.781, 2.547, 8.085], [2.076, 10.224, 14.006], [2.899, 6.823, 11.762], [2.462, 1.302, 13.959], [2.266, 8.04, 9.602], [0.452, 0.403, 5.957], [1.673, 4.497, 11.985], [10.4, 6.648, 6.514], [6.131, 1.59, 6.638], [0.476, 6.531, 10.836], [7.832, 7.09, 16.959], [1.228, 3.154, 5.562], [1.452, 6.09, 12.031], [7.602, 1.926, 7.197], [0.953, 1.858, 6.523], [9.154, 8.249, 9.917], [5.069, 4.354, 6.006], [8.745, 5.735, 9.932], [4.865, 7.661, 9.905], [8.787, 0.56, 11.674], [2.431, 1.623, 7.133], [10.278, 2.245, 7.577], [0.786, 3.208, 12.398], [8.949, 2.052, 11.104], [3.51, 1.493, 8.325], [5.62, 2.829, 5.686], [5.017, 1.381, 7.791], [8.547, 7.5, 15.614], [6.611, 3.959, 11.488], [8.871, 6.285, 6.027], [4.071, 6.636, 15.95], [1.832, 2.008, 12.67], [7.275, 6.494, 6.368], [7.966, 3.132, 11.832], [0.923, 6.373, 15.108], [2.263, 4.556, 7.623], [8.531, 4.134, 7.953], [10.292, 7.574, 15.556], [10.399, 9.663, 6.89], [6.222, 5.468, 5.614], [3.064, 0.186, 9.134], [2.47, 6.669, 15.471], [7.186, 9.444, 6.949], [8.703, 4.239, 19.451], [4.041, 10.221, 24.628], [7.514, 9.286, 20.951], [9.306, 7.878, 20.465], [9.277, 2.574, 22.627], [7.537, 7.781, 24.583], [7.543, 10.224, 24.631], [5.788, 3.822, 24.211], [5.596, 2.577, 20.486], [7.54, 1.163, 23.106], [2.196, 1.162, 19.069], [3.99, 3.915, 20.625], [4.038, 2.528, 24.578], [7.391, 0.393, 15.032], [4.043, 6.408, 23.105], [9.29, 0.044, 22.817], [2.406, 6.461, 18.936], [4.037, 4.971, 24.636], [0.664, 3.804, 20.469], [2.283, 2.568, 22.626], [0.543, 4.968, 24.641], [9.285, 7.822, 22.625], [5.792, 0.045, 22.814], [0.171, 3.061, 17.459], [0.92, 0.131, 17.245], [7.657, 4.396, 16.832], [4.143, 5.3, 19.083], [0.509, 6.634, 20.967], [0.524, 1.342, 20.992], [5.793, 9.073, 24.203], [5.786, 2.571, 22.623], [7.592, 0.074, 19.45], [7.538, 4.973, 24.64], [9.381, 2.762, 20.546], [1.626, 1.858, 15.275], [0.533, 2.526, 24.581], [9.287, 3.823, 24.215], [7.549, 5.666, 18.414], [5.792, 5.292, 22.821], [4.055, 1.4, 20.993], [7.54, 6.411, 23.111], [5.927, 1.307, 18.88], [0.841, 9.059, 20.33], [2.294, 9.07, 24.204], [0.544, 6.405, 23.108], [0.353, 0.132, 19.251], [8.391, 9.094, 15.225], [2.299, 7.817, 22.619], [7.533, 2.53, 24.584], [4.047, 7.779, 24.576], [9.291, 5.296, 22.828], [2.369, 7.744, 20.518], [4.04, 1.159, 23.103], [2.369, 2.631, 20.494], [4.209, 8.065, 16.694], [7.572, 6.713, 20.855], [7.883, 1.672, 16.612], [0.548, 7.776, 24.575], [5.415, 2.87, 11.818], [2.292, 5.29, 22.818], [9.291, 9.074, 24.208], [7.484, 1.678, 20.958], [3.904, 1.726, 16.97], [0.541, 10.217, 24.634], [1.988, 2.133, 17.278], [5.85, 7.975, 20.437], [2.555, 3.731, 18.549], [2.288, 0.042, 22.815], [0.539, 1.158, 23.108], [2.289, 3.822, 24.211], [9.362, 6.638, 18.867], [5.793, 7.82, 22.619], [6.56, 2.469, 14.573], [10.329, 3.559, 13.64], [0.499, 5.128, 18.64], [3.916, 8.93, 19.906], [4.319, 5.339, 16.94], [6.46, 0.322, 13.157], [9.209, 9.365, 18.99], [6.705, 7.962, 12.558], [5.764, 6.566, 18.955], [0.359, 5.172, 16.014], [4.122, 6.591, 20.963], [5.928, 2.768, 16.875], [6.404, 5.186, 12.509], [5.572, 1.845, 13.224], [9.233, 1.363, 19.135], [4.447, 9.952, 17.783], [9.394, 1.015, 14.684], [0.294, 9.988, 15.227], [6.287, 9.173, 18.762], [7.465, 9.391, 11.076], [9.37, 3.271, 15.594], [5.858, 0.116, 16.213], [6.481, 6.573, 13.562], [5.894, 3.987, 18.944]]}, "structure_after_r2SCAN": {"cell_angstrom": [10.5, 10.5, 30.0], "elements": "O O O O O O Si O O O O Si O Si O O O O O O Si Si O O O Si O O Si Si O O Si O O O Si Si O O O Si O Si O Si O O O O O Si Si Si O O Si Si O Si O Si O Si O O O Si O O O Si O O O Hf O O O Hf Hf Hf O O O Hf Hf O O O O O O O O O O O Hf O O Hf O Hf O Hf O O Hf Hf O O Hf O O Hf Hf Hf O O O O O Hf Hf Hf O O O O O O Hf O O O Hf Hf O O Hf Hf O O O O Th O O O O O O O O Th O Ge O Th O Th O Th Th O Ge O", "tags": "100011010110110101000100011010111101001101001011100110001101101100100010121122221211212212122221111112212112212121122112222121111212211211122212111111111111111111111111", "positions_angstrom": [[1.117, 6.23, 13.428], [0.661, 9.747, 8.335], [6.392, 0.08, 6.07], [7.056, 6.276, 7.96], [10.726, 2.462, 10.91], [6.667, 4.346, 9.904], [3.548, 4.322, 8.582], [4.403, 1.405, 13.834], [1.014, 5.761, 5.712], [3.89, 8.978, 7.889], [8.472, 6.318, 14.278], [2.032, 4.522, 6.011], [5.545, 6.506, 14.556], [5.062, 9.165, 9.111], [0.21, 8.219, 6.217], [8.579, 1.857, 9.51], [8.786, 9.761, 7.06], [3.531, 5.528, 9.614], [6.623, 9.384, 8.485], [3.448, 2.837, 9.229], [7.683, 5.137, 8.891], [3.468, 7.034, 10.164], [4.848, 4.446, 7.613], [6.923, 8.059, 6.135], [3.56, 4.6, 5.359], [9.936, 6.832, 9.635], [5.408, 10.09, 10.386], [0.083, 6.417, 8.124], [2.34, 9.338, 8.614], [8.781, 2.547, 8.085], [2.404, 10.125, 13.581], [2.974, 6.84, 11.696], [2.826, 1.19, 13.652], [2.29, 8.033, 9.553], [0.452, 0.403, 5.957], [1.839, 4.447, 11.628], [10.4, 6.648, 6.514], [6.131, 1.59, 6.638], [0.489, 6.551, 10.845], [8.33, 6.854, 16.834], [1.228, 3.154, 5.562], [1.58, 6.009, 11.892], [7.602, 1.926, 7.197], [0.953, 1.858, 6.523], [9.219, 8.262, 9.822], [5.069, 4.354, 6.006], [8.754, 5.752, 9.921], [4.912, 7.688, 9.857], [8.991, 0.498, 11.616], [2.431, 1.623, 7.133], [10.278, 2.245, 7.577], [1.123, 3.082, 12.111], [9.197, 1.962, 11.011], [3.51, 1.493, 8.325], [5.62, 2.829, 5.686], [5.017, 1.381, 7.791], [9.022, 7.268, 15.484], [6.886, 3.831, 11.445], [8.871, 6.285, 6.027], [4.528, 6.478, 15.84], [2.305, 2.018, 12.39], [7.275, 6.494, 6.368], [8.338, 3.158, 11.713], [1.379, 6.13, 15.018], [2.263, 4.556, 7.623], [8.531, 4.134, 7.953], [10.757, 7.301, 15.516], [10.399, 9.663, 6.89], [6.222, 5.468, 5.614], [3.064, 0.186, 9.134], [2.929, 6.468, 15.309], [7.186, 9.444, 6.949], [9.386, 3.93, 19.285], [4.742, 9.893, 24.381], [8.238, 8.963, 20.707], [9.988, 7.576, 20.207], [9.978, 2.246, 22.379], [8.238, 7.452, 24.335], [8.244, 9.895, 24.384], [6.49, 3.494, 23.963], [6.287, 2.285, 20.259], [8.241, 0.835, 22.858], [2.898, 0.823, 18.797], [4.667, 3.593, 20.419], [4.74, 2.2, 24.33], [7.91, 0.148, 14.812], [4.744, 6.08, 22.858], [9.991, -0.284, 22.57], [3.063, 6.16, 18.745], [4.739, 4.643, 24.389], [1.358, 3.46, 20.281], [2.984, 2.24, 22.378], [1.245, 4.64, 24.393], [9.986, 7.494, 22.378], [6.493, -0.283, 22.566], [0.84, 2.766, 17.338], [1.594, -0.14, 16.958], [8.324, 4.117, 16.648], [4.797, 5.022, 18.894], [1.185, 6.316, 20.727], [1.222, 0.983, 20.728], [6.494, 8.745, 23.956], [6.487, 2.243, 22.375], [8.27, -0.238, 19.21], [8.24, 4.644, 24.393], [10.076, 2.423, 20.303], [2.071, 1.716, 15.034], [1.235, 2.198, 24.334], [9.988, 3.494, 23.968], [8.197, 5.376, 18.253], [6.493, 4.964, 22.574], [4.764, 1.077, 20.74], [8.241, 6.083, 22.863], [6.606, 1.06, 18.639], [1.512, 8.727, 20.02], [2.995, 8.742, 23.956], [1.245, 6.077, 22.861], [1.029, -0.181, 18.964], [8.91, 8.853, 15.063], [3.0, 7.489, 22.371], [8.234, 2.201, 24.336], [4.748, 7.45, 24.329], [9.993, 4.967, 22.581], [3.05, 7.453, 20.294], [4.741, 0.831, 22.856], [3.065, 2.297, 20.241], [4.572, 7.878, 16.646], [8.254, 6.386, 20.592], [8.458, 1.42, 16.367], [1.25, 7.448, 24.328], [5.811, 2.615, 11.7], [2.993, 4.962, 22.571], [9.992, 8.746, 23.961], [8.18, 1.339, 20.721], [4.54, 1.498, 16.709], [1.243, 9.889, 24.387], [2.631, 1.851, 17.027], [6.515, 7.684, 20.203], [3.229, 3.419, 18.349], [2.989, -0.286, 22.567], [1.24, 0.83, 22.86], [2.991, 3.493, 23.964], [10.034, 6.34, 18.616], [6.494, 7.492, 22.371], [7.007, 2.184, 14.376], [10.723, 3.36, 13.408], [1.176, 4.832, 18.491], [4.594, 8.643, 19.763], [4.846, 5.149, 16.756], [6.766, 0.025, 13.032], [9.876, 9.061, 18.721], [7.096, 7.776, 12.381], [6.409, 6.284, 18.745], [0.912, 4.882, 15.901], [4.796, 6.266, 20.733], [6.558, 2.558, 16.675], [6.628, 4.975, 12.543], [5.944, 1.579, 13.087], [9.914, 1.048, 18.869], [5.053, 9.767, 17.665], [9.936, 0.709, 14.467], [0.817, 9.672, 14.976], [6.91, 8.913, 18.577], [7.557, 9.386, 10.964], [10.049, 2.936, 15.454], [6.463, -0.208, 16.047], [6.9, 6.438, 13.442], [6.567, 3.737, 18.743]]}, "run_times": ["melt and quench of 2 cells with the learned potential PET-MAD, 64 runs (168 atoms): 3,576 to 6,918 s each on 4 vCPUs (AMD EPYC, Intel Xeon).", "r²SCAN relaxation, 127 runs (168 atoms): 183 to 1,219 s each on 16 vCPUs (AMD EPYC, Intel Xeon).", "HSE06 single point, 4 runs (168 atoms): 518 to 1,259 s each on 16 vCPUs (AMD EPYC, Intel Xeon)."]}